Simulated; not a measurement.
{"material": "anatase TiO₂ with 1 Sc for Ti and 1 F for O in 8 formula units, in the lowest arrangement found, stress-free", "wanted": "its permittivity, soft modes and gap, as a capacitor's dielectric", "series": ["anatase TiO₂ with 1 M for Ti and 1 F for O in 8 formula units, in the lowest arrangement found, stress-free: M changes", "anatase TiO₂ with 1 Sc for Ti in 8 formula units, made neutral, in the lowest arrangement found, stress-free: what makes it neutral changes", "anatase TiO₂ with n times 1 Sc for Ti and 1 F for O, in the lowest arrangement found, stress-free: the share changes"], "method": "Plane-wave PAW DFT in VASP 6.6.1 (a patched build, r10), at 0 K and without spin, in a neutral periodic cell, Ti₇ScO₁₅F. It has a cutoff of 600 eV, mostly the GW potentials, a correction for Pulay stress, and 8 k-points, moved a quarter of a step off Γ. The learned potential PET-MAD relaxed all 5 distinct arrangements of the added and missing atoms. It then searched for distortions from 184 shaken starts, and PBEsol relaxed its lowest 4 minima and went on from the lowest. The arrangements had two searches, of which the second and longer favoured symmetric ones, and replaced the first only if PBEsol put it 3 meV per formula unit lower. Each functional relaxed the atoms and the lattice itself, and went on downhill wherever a vibration at Γ was unstable, alone or with a strain, whose stiffness was taken from the learned potential. So only distortions with this cell's period were tried. Force constants are by central differences: along all 69 directions in PBEsol, and along the soft and polar ones (18 in r²SCAN+rVV10 and 20 in the LDA) in the others, with PBEsol's between the rest. Optical permittivities and Born charges are by perturbation theory, which VASP doesn't have for meta-GGAs. So each permittivity that is labelled r²SCAN+rVV10 has that functional's structure and forces, but PBEsol's optical part and Born charges on that structure. For fields of 1 MV/cm, the atoms are relaxed at fixed strain under the field's forces on their zero-field Born charges, with the symmetry that the field leaves. Gaps are on a finer mesh through Γ. A hybrid's is for the r²SCAN+rVV10 structure, as PBEsol's gap there plus the hybrid's change from it on a coarse mesh. The dielectric-dependent hybrid is PBE0 with its share of exact exchange set to 1 over PBEsol's mean optical permittivity there.", "definitions": "Permittivities are relative and at fixed strain, for one domain with classical ions at 0 K, and have no part from moving walls, hopping defects or carriers. a, b and c are the conventional axes of the ideal anatase structure, as this cell deforms them. Where it shears them, values along a, b and c are along the three perpendicular directions that lie nearest to them. A mean is a third of the trace. A numerical range is for every force constant being 0.1 eV/Å² stiffer or softer, and a permittivity is given as over a value where a direction that carries a dipole is too flat to resolve. The permittivity between two fields is the change in electric displacement over the change in field, each applied to the relaxed cell. An axis's soft mode is the lowest transverse vibration that gives at least a tenth of the ions' permittivity along it, or else the one that gives most. Where several give about a tenth, a slight change in the forces can change which that is. A negative frequency is an imaginary one. A polar distortion is one that allows a polarisation which the ions on their ideal sites wouldn't, and may be only a dopant's off-centring. Shifts are from the nearest ideal sites, less the anions' mean shift. Their polarisation has no part from the electrons, and includes that of the atoms that move around a dopant or vacancy, which isn't ferroelectricity. Space groups hold within 0.012 Å, and coordinations are Hoppe's effective ones. A cell's framework is the bonds of the cations on Ti's sites, up to 1.3 times each one's mean length. The cell counts as its phase while it keeps most of the ideal framework's bonds, gains few others, and keeps roughly its shape, so it may be tilted, distorted, or rebuilt around a dopant.", "known_errors": ["Against measurements, where the first method is judged by marks that were set beforehand. In these checks alone, a cell with any polar distortion counts as having a 1/ε of 0, since none of the measured crystals is ferroelectric.", "1/ε of rutile, anatase, SnO₂ and GeO₂ at room temperature, in r²SCAN+rVV10, PBEsol and the LDA: 7 values are off by a mean 27%, 31% and 21%, or with signs −23%, −31% and −19% (mark 20%). That misses.", "1/ε of rutile, titanates and BaZrO₃ under 50 K, in r²SCAN+rVV10, PBEsol and the LDA: 6 values are off by a mean 32%, 49% and 31%, or with signs −27%, −49% and −2.7% (mark 20%). That misses.", "1/ε between undoped oxides or their axes, in r²SCAN+rVV10, PBEsol and the LDA: 20 changes are off by 23%, 24% and 26% of their mean size (mark 50%); the sign is right in 20, 20 and 20 of 20 (mark 80%). That passes. Scored again afterwards, with each polar cell's own permittivity: 20 changes are off by 24%, 26% and 26% of their mean size; the sign is right in 20, 19 and 20 of 20.", "1/ε with doping or alloying, in rutile, perovskites and MgO, where Al in rutile has only a sign, in r²SCAN+rVV10, PBEsol and the LDA: 7 changes are off by 132%, 122% and 136% of their mean size (mark 50%); the sign is right in 8, 5 and 7 of 10 (mark 80%). That misses. Scored again afterwards, with each polar cell's own permittivity: 7 changes are off by 62%, 72% and 63% of their mean size; the sign is right in 8, 6 and 7 of 10.", "SrTiO₃'s permittivity between ±1 MV/cm at room temperature, from a fit that is probably extrapolated, and which of two directions in rutile a field lowers more, in r²SCAN+rVV10, PBEsol and the LDA: 1 value is off by 39%, 54% and 17%, or with signs 39%, 54% and 17% (mark 30%); the sign is right in 1, 1 and 1 of 1 (mark 100%). That misses.", "Undoped oxides' soft modes at room temperature, in r²SCAN+rVV10, PBEsol and the LDA: 11 values are off by a mean 17%, 27% and 15%, or with signs −14%, −27% and −9% (mark 15%). That misses.", "Undoped oxides' lattice constants at room temperature, in r²SCAN+rVV10, PBEsol and the LDA: 12 values are off by a mean 0.2%, 0.3% and 1.2%, or with signs −0.2%, −0.3% and −1.2% (mark 0.5%). That passes.", "Undoped oxides' optical permittivity, which for the first method is PBEsol's on its structure, in r²SCAN+rVV10, PBEsol and the LDA: 7 values are off by a mean 15%, 16% and 15%, or with signs 15%, 16% and 15% (mark 10%). That misses.", "Undoped oxides' gaps, mostly optical ones, in HSE06, the dielectric-dependent hybrid, r²SCAN+rVV10, PBEsol and the LDA: 18 values are off by a mean 8%, 6%, 29%, 42% and 40%, or with signs −2.6%, 3.0%, −29%, −42% and −40% (mark 10%); 11 changes are off by 38%, 20%, 38%, 48% and 43% of their mean size (mark 50%); the sign is right in 10, 11, 10, 9 and 10 of 11 (mark 80%). That passes.", "A ferroelectric cell's permittivity is that of one frozen domain. So a dopant or strain that makes it more polar can lower it here, and yet raise it at room temperature, by bringing the Curie point nearer. No such permittivity has a check against measurements.", "A finer k-mesh moved a soft mode's force constant by up to 0.1 eV/Å² in rutile, anatase and SrTiO₃, which is about 3% of a permittivity of 100, and 30% of one of 1,000. Equivalent axes can differ by as much. Four cases were repeated whole on finer meshes, which moved their gaps by under 1%.", "In the first 63 repeats in Quantum ESPRESSO, with other potentials, PBEsol's 1/ε differed by a median 3%. Soft crystals differed more: KTaO₃'s permittivity was about 330 here and 2,500 there, and BaO's 109 and 75.", "A doped cell is one arrangement, and not an average over them. So the arrangement, and the cell's shape, can decide the sign of a change, and of a trend with the share.", "The learned potential slightly favours polar forms. Of the first 135 cells that were searched again from another seed, two ended lower, by 1 and 4 meV per formula unit. "], "static_permittivity_along_a_b_c": {"r²SCAN+rVV10": [46.5, 68.5, 23.5], "PBEsol": [51.9, 76.3, 24.7], "LDA": [42.3, 57.5, 23.3]}, "mean_static_permittivity": {"r²SCAN+rVV10": 46.1, "PBEsol": 51.0, "LDA": 41.1}, "optical_permittivity_along_a_b_c": {"PBEsol on the r²SCAN+rVV10 structure": [5.91, 6.37, 5.77], "PBEsol": [5.9, 6.36, 5.77], "LDA": [5.95, 6.42, 5.79]}, "along b (the most polarisable axis in PBEsol)": {"static_permittivity's_numerical_range": {"r²SCAN+rVV10": [65.7, 72.9], "PBEsol": [73.1, 80.9], "LDA": [55.9, 59.7]}, "permittivity_between_fields_of_±1_MV_per_cm": {"r²SCAN+rVV10": 66.3, "PBEsol": 72.9, "LDA": 56.7}, "polarisation_gained_in_each_field_uC_per_cm2": {"r²SCAN+rVV10": [5.78, 5.78], "PBEsol": [6.37, 6.37], "LDA": [4.93, 4.93]}, "energy_stored_in_each_field_J_per_cm3": {"r²SCAN+rVV10": [2.85, 2.85], "PBEsol": [3.11, 3.11], "LDA": [2.45, 2.45]}}, "soft_mode_along_a_b_c_per_cm": {"r²SCAN+rVV10": [71, 128, 354], "PBEsol": [67, 70, 341], "LDA": [260, 172, 351]}, "its_share_of_the_ions'_permittivity": {"r²SCAN+rVV10": [0.11, 0.11, 0.57], "PBEsol": [0.12, 0.15, 0.57], "LDA": [0.41, 0.23, 0.1]}, "the_cell's_lowest_and_highest_optical_vibration_per_cm": {"PBEsol": [64, 827]}, "gap_eV": {"r²SCAN+rVV10": 2.53, "PBEsol": 2.15, "LDA": 2.11, "HSE06": 3.7, "dielectric-dependent hybrid": 3.66}, "dielectric-dependent_hybrid's_share_of_exact_exchange": 0.166, "space_group": {"r²SCAN+rVV10": "Cmm2, whose arrangement is itself polar", "PBEsol": "Cmm2, whose arrangement is itself polar", "LDA": "Cmm2, whose arrangement is itself polar"}, "a_b_c_A": {"r²SCAN+rVV10": [3.793, 3.808, 9.69], "PBEsol": [3.79, 3.805, 9.702], "LDA": [3.765, 3.775, 9.592]}, "angles_deg": {"r²SCAN+rVV10": [90.0, 90.0, 90.0], "PBEsol": [90.0, 90.0, 90.0], "LDA": [90.0, 90.0, 90.0]}, "volume_per_formula_unit_A3": {"r²SCAN+rVV10": 34.99, "PBEsol": 34.98, "LDA": 34.08}, "mean_polar_shift_of_Ti_along_a_b_c_A": {"r²SCAN+rVV10": [0.0, 0.0, 0.035], "PBEsol": [0.0, 0.0, 0.035], "LDA": [0.0, 0.0, 0.03]}, "polarisation_of_the_ions'_shifts_by_formal_charges_uC_per_cm2": {"r²SCAN+rVV10": 4.3, "PBEsol": 4.4, "LDA": 3.9}, "what_explains_them_in_r²SCAN+rVV10": {"by_element": {"Ti": {"mean_bond_A": 1.936, "shortest_bond_A": 1.846, "coordination": 5.8, "largest_shift_A": 0.19, "mean_PBEsol_born_charge_along_a_b_c_e": [6.1, 6.48, 5.57]}, "Sc": {"mean_bond_A": 2.083, "shortest_bond_A": 2.012, "coordination": 5.8, "largest_shift_A": 0.04, "mean_PBEsol_born_charge_along_a_b_c_e": [3.72, 4.62, 4.22]}, "O": {"largest_shift_A": 0.21, "mean_PBEsol_born_charge_along_a_b_c_e": [-2.88, -3.28, -2.8]}, "F": {"largest_shift_A": 0.34, "mean_PBEsol_born_charge_along_a_b_c_e": [-3.21, -0.81, -1.17]}}, "framework's_bonds": {"ideal": 48, "lost": 1, "new": 0}, "valence_edge": {"over_the_mean_potential_at_the_oxygen_cores_eV": 122.26, "elements'_shares": {"O": 0.95}}, "conduction_edge": {"over_the_mean_potential_at_the_oxygen_cores_eV": 124.8, "elements'_shares": {"Ti": 0.98}}}, "changes": {"from": "anatase TiO₂, stress-free", "1000 over the mean static permittivity": {"r²SCAN+rVV10": 0.7, "PBEsol": 0.3, "LDA": 2.0, "methods_agree_on_the_sign": "too close to tell"}, "the permittivity between fields of ±1 MV/cm along the most polarisable axis": {"r²SCAN+rVV10": 9.0, "PBEsol": 10.3, "LDA": 3.6, "methods_agree_on_the_sign": "yes"}, "the gap, in eV": {"r²SCAN+rVV10": -0.02, "PBEsol": 0.01, "LDA": 0.0, "HSE06": 0.01, "dielectric-dependent hybrid": 0.16, "methods_agree_on_the_sign": "too close to tell"}}, "r²SCAN+rVV10_structure": {"cell_A": [[3.793, 3.808, 0.0], [3.793, -3.808, 0.0], [0.0, 0.0, -9.69]], "fractional_positions": {"Ti": "0.0000 0.5000 0.5002; 0.5000 0.0000 0.5002; 0.2382 0.2382 0.2567; 0.2455 0.7545 0.7441; 0.7545 0.2455 0.7441; 0.7618 0.7618 0.2567; 0.5000 0.5000 0.9812", "Sc": "0.0000 0.0000 0.9972", "O": "0.0000 0.5000 0.2939; 0.0000 0.5000 0.7026; 0.0000 0.0000 0.7777; 0.5000 0.0000 0.2939; 0.2699 0.2699 0.0590; 0.2436 0.2436 0.4595; 0.5000 0.0000 0.7026; 0.0000 0.0000 0.2177; 0.2557 0.7443 0.5380; 0.2556 0.7444 0.9447; 0.5000 0.5000 0.7845; 0.7443 0.2557 0.5380; 0.7301 0.7301 0.0590; 0.7564 0.7564 0.4595; 0.7444 0.2556 0.9447", "F": "0.5000 0.5000 0.2441"}}, "run_times": ["a search with the learned potential PET-MAD (24 atoms): 156 s on 16 vCPUs (AMD EPYC).", "a search with the learned potential PET-MAD (24 atoms): 203 s on 32 vCPUs (AMD EPYC).", "PBEsol relaxation in VASP, 5 runs (24 atoms): 119 to 396 s each on 16 vCPUs (AMD EPYC, Intel Xeon).", "PBEsol forces on displaced atoms in VASP, 2 runs (24 atoms): 1,035 to 1,225 s each on 16 vCPUs (AMD EPYC).", "r²SCAN+rVV10 relaxation in VASP (24 atoms): 800 s on 16 vCPUs (Intel Xeon).", "PBEsol permittivity and Born charges by perturbation theory in VASP, 2 runs (24 atoms): 608 to 629 s each on 16 vCPUs (AMD EPYC).", "r²SCAN+rVV10 forces on displaced atoms in VASP, 3 runs (24 atoms): 770 to 1,269 s each on 16 vCPUs (AMD EPYC).", "r²SCAN+rVV10 relaxation under constant forces in VASP (24 atoms): 1,102 s on 16 vCPUs (AMD EPYC).", "r²SCAN+rVV10 levels on a fine mesh in VASP (24 atoms): 549 s on 16 vCPUs (AMD EPYC).", "PBEsol relaxation under constant forces in VASP (24 atoms): 133 s on 16 vCPUs (Intel Xeon).", "PBEsol levels on a fine mesh in VASP, 2 runs (24 atoms): 252 to 278 s each on 16 vCPUs (AMD EPYC).", "LDA relaxation in VASP (24 atoms): 293 s on 16 vCPUs (AMD EPYC).", "LDA forces on displaced atoms in VASP, 3 runs (24 atoms): 122 to 653 s each on 16 vCPUs (AMD EPYC).", "LDA permittivity and Born charges by perturbation theory in VASP (24 atoms): 719 s on 16 vCPUs (AMD EPYC).", "LDA relaxation under constant forces in VASP (24 atoms): 154 s on 16 vCPUs (AMD EPYC).", "LDA levels on a fine mesh in VASP (24 atoms): 389 s on 16 vCPUs (AMD EPYC).", "HSE06 single point in VASP (24 atoms): 843 s on 32 vCPUs (AMD EPYC).", "dielectric-dependent hybrid single point in VASP (24 atoms): 615 s on 32 vCPUs (AMD EPYC)."]}